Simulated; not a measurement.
{"formula": "CaRuP", "space_group": "P4/nmm", "property": "Bader charges", "method": {"name": "r²SCAN, with Bader's analysis of the density", "program": "our DFT code", "known_error": "In our tests on over 100 crystals, our DFT code's and VASP's mean charges of an element differed by 0.01 e in the median, and by about 0.3 e at most, in perchlorates, where our DFT code's match a calculation with all the electrons."}, "notes": ["A Bader charge is not an oxidation state: in a salt it's usually smaller, and in an alloy it also counts how the atoms share the space.", "Our own script averages the atoms' charges, and gives any maximum of the density on a bond between two like atoms of a non-metal or metalloid to those atoms.", "Electrons between the atoms, as in an electride, count as an atom's unless the density has a maximum there."], "values": {"mean_charges_e": {"Ca": 1.29, "Ru": -0.29, "P": -1.0}, "mean_basin_volumes_Å3": {"Ca": 14.8, "Ru": 16.8, "P": 23.8}}, "structure": {"origin_choice": 2, "cell": {"a": 4.069, "c": 6.69}, "sites": [["Ca", "2c", 0.25, 0.25, 0.3334], ["Ru", "2a", 0.75, 0.25, 0], ["P", "2c", 0.25, 0.25, 0.8175]], "relaxed_in": "r²SCAN", "starting_structure": "a calculated one from the Alexandria database"}, "ground_state": {"method": "r²SCAN", "program": "our DFT code", "energy_above_hull_meV_per_atom": 65, "magnetic_order": "none"}, "run_times": {"this_property": ["Our DFT code, r²SCAN single point with Bader charges (6 atoms, 720 k-points): 15 s on 4 vCPUs (AMD EPYC)."]}}